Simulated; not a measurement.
{"formula": "NiSc2GeO6", "space_group": "R3", "property": "Bader charges", "method": {"name": "r²SCAN+U (U = 2.4 eV on Ni), with Bader's analysis of the density", "program": "our DFT code", "known_error": "In our tests on over 100 crystals, our DFT code's and VASP's mean charges of an element differed by 0.01 e in the median, and by about 0.3 e at most, in perchlorates, where our DFT code's match a calculation with all the electrons."}, "notes": ["A Bader charge is not an oxidation state: in a salt it's usually smaller, and in an alloy it also counts how the atoms share the space.", "Our own script averages the atoms' charges, and gives any maximum of the density on a bond between two like atoms of a non-metal or metalloid to those atoms.", "The remaining notes are on the crystal's structure and ground state.", "In our tests on oxides of divalent Mn or Ni, the gap in r²SCAN with a U was mostly too narrow, by up to 1.8 eV.", "r²SCAN+U can choose the wrong magnetic order, or give one to a crystal that really has none."], "values": {"mean_charges_e": {"Ni": 1.33, "Sc": 2.12, "Ge": 2.51, "O": -1.34}, "mean_basin_volumes_Å3": {"Ni": 9.0, "Sc": 8.5, "Ge": 6.2, "O": 12.2}}, "structure": {"cell": {"a": 5.161, "c": 13.723}, "sites": [["Ni", "3a", 0, 0, 0], ["Sc", "3a", 0, 0, 0.2118], ["Sc", "3a", 0, 0, 0.713], ["Ge", "3a", 0, 0, 0.5048], ["O", "9b", -0.0001, 0.3719, 0.7711], ["O", "9b", 0.0153, 0.7204, 0.5978]], "relaxed_in": "r²SCAN+U (U = 2.4 eV on Ni)", "starting_structure": "a calculated one from the Alexandria database"}, "ground_state": {"method": "r²SCAN+U", "program": "our DFT code", "energy_above_hull_meV_per_atom": 67, "magnetic_order": "antiferromagnetic"}, "run_times": {"this_property": ["Our DFT code, r²SCAN+U single point with Bader charges (20 atoms, 196 k-points, spin-polarised): 27 s on 16 vCPUs (AMD EPYC)."]}}